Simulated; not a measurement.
{"formula": "KTlGa2I4", "space_group": "P2/m", "property": "refractive index and optical absorption", "method": {"name": "r²SCAN+rVV10 by independent particles, moved to HSE06's gap, without excitons, local fields, phonons or spin–orbit coupling", "program": "dft", "known_error": "In our tests on 54 crystals with direct gaps over 1.2 eV, it missed the refractive index measured below the gap by 3% on average, while Abbe numbers were about a quarter too high, and absorption near the edge was often only half the measured."}, "notes": ["If p, d or f levels of Tl and I form a band edge, spin–orbit coupling mixes them, which can shrink the spread between polarisations.", "The onsets share the error of HSE06's gap. In our tests on ten halides of Tl or Pb, HSE06 without spin–orbit coupling missed the measured gap by 0.3 eV on average, either way.", "In our tests on five halides of Tl or Pb, HSE06's gap with the coupling was 0.4 to 1.0 eV narrower than the measured one.", "Coordinates of k are in the reciprocal axes of the conventional cell.", "The remaining notes are on the crystal's structure and ground state.", "Without spin–orbit coupling, the gap in r²SCAN+rVV10 of a halide of Tl or Pb is typically about 10% too narrow.", "With spin–orbit coupling a gap in r²SCAN+rVV10 is usually too narrow, so it needn't be nearer the real one than the gap without."], "caution": "Some of these results are doubtful; see the notes after them.", "structure": {"cell": {"a": 8.247, "b": 4.755, "c": 8.322, "beta": 109.23}, "sites": [["K", "1a", 0, 0, 0], ["Tl", "1e", 0.5, 0.5, 0], ["Ga", "1f", 0, 0.5, 0.5], ["Ga", "1g", 0.5, 0, 0.5], ["I", "2m", 0.2423, 0, 0.7312], ["I", "2n", 0.2547, 0.5, 0.2681]], "relaxed_in": "r²SCAN+rVV10", "starting_structure": "a calculated one from the Alexandria database"}, "values": {"refractive_index_at_long_wavelengths": 2.37, "electronic_permittivity": 5.6, "refractive_index_at_589_nm": 2.58, "refractive_index_at_589_nm_by_polarisation": {"nearly perpendicular to the ab plane": 2.57, "at 6° from a": 2.59, "along b": 2.59}, "birefringence_at_long_wavelengths": 0.015, "birefringence_at_589_nm": 0.02, "abbe_number": null, "onset_of_direct_absorption_at_1_per_μm_eV": 2.59, "onset_above_band_gap_eV": 0.21, "onset_of_direct_absorption_at_10_per_μm_eV": 3.3, "direct_absorption_at_589_nm_per_μm": 0, "efficiency_of_an_ideal_solar_cell_0.5_μm_thick_by_direct_absorption_percent": 11.0}, "ground_state": {"method": "r²SCAN+rVV10", "program": "dft", "energy_above_hull_meV_per_atom": 108, "magnetic_order": "none"}, "notes_on_the_results": {"notes": ["Every transition is moved up by 0.33 eV, which makes the least direct gap 2.38 eV, as in HSE06. That is also its band gap.", "The transition across r²SCAN+rVV10's least direct gap, at the zone-boundary point k = (0.5, 0.5, −0.5), is allowed: its Kane energy 2|p|²/m is 1.19 eV, as a mean over polarisations.", "Some polarisation reaches 1 per μm at 2.47 eV, and at 2.68 eV all of them do, a spread of 0.21 eV. The first polarisation lies along b and the last at 30° from a, 90° apart.", "Up to 9 eV, the mean ε₂, smoothed by 0.1 eV, has peaks of 13 at 4.8 eV and 3.9 at 7.2 eV.", "The mean index rises by 0.2261 from 656 to 486 nm, for an Abbe number of 7.0, which doesn't count, since the crystal absorbs at or near those wavelengths.", "Sunlight (AM1.5G) offers 7.7 mA/cm² above the band gap of 2.38 eV, of which a film 500 nm thick on a mirror, with no reflection at its front, absorbs 5.7. With only the radiative loss of a perfect absorber with that gap, a film's efficiency would be 11.0%.", "Spin–orbit coupling, which is left out, narrows the least direct gap by 0.25 eV, and may move the onsets by as much."]}, "run_times": {"this_property": ["HSE06 single point with band energies (8 atoms, 45 k-points, bands at 3 k-points): 30 s on 16 vCPUs (Intel Xeon).", "r²SCAN+rVV10 single point with independent-particle optics (8 atoms, 54 k-points, 111 bands, k·p interpolation between the k-points): 74 s on 4 vCPUs (Intel Xeon).", "r²SCAN+rVV10 single point with independent-particle optics (8 atoms, 54 k-points, 1 k-point for the optics, 18 empty bands): 34 s on 4 vCPUs (Intel Xeon).", "Together these used 15 vCPU-minutes."]}}